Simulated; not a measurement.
{"formula": "Ag2B2SeS3", "space_group": "C2", "property": "lattice thermal conductivity", "of": {"temperature_K": 600}, "method": {"name": "the phonons' Boltzmann equation with three-phonon, four-phonon and isotope scattering, and wave-like tunnelling between branches, on forces from r²SCAN", "program": "The DFT code, phono3py 4.13 and FourPhonon 1.3, with our own scripts for the force constants", "known_error": "In our test of r²SCAN near 300 K on 7 crystals with such strongly damped phonons, it was typically a factor of 1.4 from the measured value, and mostly too low."}, "notes": ["Se and S are ordered here on sites with like surroundings, over which a real sample may mix them at random. The conductivity is the ordered model's. Scattering by disorder is left out, so the disordered alloy's may be several times lower, above all where it mixes unlike masses.", "The conductivity is a mean over directions, for the perfect lattice as it is at 0 K, whether or not that survives to this temperature.", "The force constants were fitted to the forces in 178 randomly displaced supercells, with Born charges found by perturbation theory with r²SCAN.", "The strongest bonds set the cubic forces' share, which says little of a loosely held atom.", "The carriers' medians are weighted by the heat that each mode carries, and that of the free path needn't be the product of the other two. These medians follow whichever modes still carry the heat, so more scattering can raise them.", "Branches are counted from the lowest at each wavevector.", "The phonons' mesh has 1,210 wavevectors, and a listed mode's share of the heat is that of all its equivalent wavevectors together. The modes nearest Γ also stand for the longer waves that the mesh misses, so their shares, and those of the lowest frequencies, depend on the mesh. The four-phonon rates are sampled at random, so the lifetime and share of a mode that is scattered mostly that way can be far off.", "Tunnelling between branches is in the conductivity, and is left out of the shares of the heat and of the medians.", "The grains' walls are taken to scatter every phonon. The values by axis within one grain have the bulk crystal's tunnelling.", "An element's sites are numbered in the order in which the structure lists them.", "Wavevectors q are in the reciprocal axes of the conventional cell.", "The remaining notes are on the crystal's structure and ground state.", "r²SCAN puts Cu's and Ag's filled d levels too high, so such a compound's gap is typically 0.6 to 1.1 eV too narrow, and can close."], "caution": "Some of these results are doubtful; see the notes after them.", "structure": {"cell": {"a": 10.075, "b": 5.472, "c": 5.699, "beta": 121.21}, "sites": [["Ag", "4c", 0.1391, 0, 0.8991], ["B", "4c", 0.1289, 0.463, 0.3893], ["Se", "2a", 0, 0.6348, 0], ["S", "2b", 0, 0.296, 0.5], ["S", "4c", 0.2593, 0.2235, 0.3529]], "relaxed_in": "r²SCAN", "starting_structure": "a guess, made by putting other elements into a known structure and scaling its cell"}, "values": {"conductivity_W_per_m_K": 0.89, "conductivity_by_axis_W_per_m_K": {"a": 0.9, "b": 0.94, "c": 0.89}, "principal_conductivities_W_per_m_K": [0.79, 0.93, 0.94], "isotopically_pure_conductivity_W_per_m_K": 0.9, "conductivity_in_100_nm_grains_W_per_m_K": 0.84, "conductivity_by_axis_within_one_100_nm_grain_W_per_m_K": {"a": 0.87, "b": 0.87, "c": 0.85}, "frequency_below_which_heat_is_carried_in_100_nm_grains_cm-1": {"50%": 66, "90%": 384}, "percent_of_heat_by_the_lowest_three_branches_in_100_nm_grains": 45, "lattice_thermal_diffusivity_mm2_per_s": 0.38, "isochoric_heat_capacity_MJ_per_m3_K": 2.33, "heat_carriers": {"median_free_path_nm": 1.3, "median_speed_km_per_s": 1.7, "median_lifetime_ps": 1.2, "percent_of_heat_capacity_that_carries_half_the_heat": 5.0}, "frequency_below_which_heat_is_carried_cm-1": {"50%": 57, "90%": 369}, "percent_of_heat_by_frequency_cm-1": {"0 to 100": 57, "100 to 200": 14, "200 to 300": 14, "300 to 400": 7, "400 to 500": 1, "500 to 600": 2, "over 600": 4}, "percent_of_heat_by_branch": {"1": 13, "2": 26, "3": 10, "4": 3, "5": 4, "6": 2, "7 to 24": 43}, "modes_that_carry_the_most_heat": [{"branch": 2, "at": "q = (0, 1/11, 0)", "equivalent_wavevectors": 2, "frequency_cm-1": 15, "speed_km_per_s": 2.7, "lifetime_ps": 35, "percent_of_heat": 3.7}, {"branch": 3, "at": "q = (1/5, 0, 0)", "equivalent_wavevectors": 2, "frequency_cm-1": 33, "speed_km_per_s": 3.9, "lifetime_ps": 7.6, "percent_of_heat": 2.1}, {"branch": 2, "at": "q = (0, 1/11, 1/11)", "equivalent_wavevectors": 4, "frequency_cm-1": 20, "speed_km_per_s": 2.3, "lifetime_ps": 11, "percent_of_heat": 1.7}, {"branch": 2, "at": "q = (1/5, 1/11, −1/11)", "equivalent_wavevectors": 4, "frequency_cm-1": 22, "speed_km_per_s": 2.3, "lifetime_ps": 8.8, "percent_of_heat": 1.4}, {"branch": 2, "at": "q = (0, 0, 1/11)", "equivalent_wavevectors": 2, "frequency_cm-1": 14, "speed_km_per_s": 2.3, "lifetime_ps": 15, "percent_of_heat": 1.3}, {"branch": 3, "at": "q = (0, 0, 1/11)", "equivalent_wavevectors": 2, "frequency_cm-1": 32, "speed_km_per_s": 4.7, "lifetime_ps": 3.3, "percent_of_heat": 1.2}, {"branch": 3, "at": "q = (0, 1/11, 0)", "equivalent_wavevectors": 2, "frequency_cm-1": 29, "speed_km_per_s": 4.9, "lifetime_ps": 3.4, "percent_of_heat": 1.2}, {"branch": 2, "at": "q = (1/5, 0, −1/11)", "equivalent_wavevectors": 2, "frequency_cm-1": 19, "speed_km_per_s": 2.5, "lifetime_ps": 9.9, "percent_of_heat": 1.1}], "heat_capacity_weighted_anharmonic_linewidth_percent_of_frequency": 7.6, "cubic_forces_at_classical_thermal_displacements_percent_of_harmonic": 24, "four_phonon_percent_of_heat_carrying_phonons_scattering": 32, "tunnelling_percent_of_conductivity": 37}, "ground_state": {"method": "r²SCAN", "program": "dft", "energy_above_hull_meV_per_atom": 83, "magnetic_order": "none"}, "notes_on_the_results": {"notes": ["The direction of the lowest principal value lies 29° from the normal to a and b.", "The conductivity would be 46% higher without four-phonon scattering, and unchanged in the relaxation-time approximation.", "Our own correction for the longest sound waves, which phono3py's mesh samples poorly, gives 5% of the conductivity.", "Tunnelling isn't calculated again for the mean values without four-phonon scattering, with one isotope of each element and in grains, but is held at 0.33 W/(m K).", "By the fitted force constants, the lowest optical mode at Γ is 40 cm⁻¹, moving the atoms mostly along b, with 81% of its kinetic energy on Ag; and the lowest mode of the waves that double the cell, at q = (1, 0, 1/2), is 14 cm⁻¹, with 63% of its kinetic energy on Ag, 25% on Se and 10% on S (10% on S2). Under 40 cm⁻¹ the fit can be off by tens of cm⁻¹, and can hide a weak instability.", "At 600 K its phonons are strongly damped. Heat then also shifts their frequencies, which is left out, and can change the value by a third or more.", "In its harmonic spectrum, by frozen waves, a mode at Γ or on the zone's boundary is too soft, beside the calculation's noise, to be sure of its frequency or that it's real."]}, "run_times": {"this_property": ["Drawing of randomly displaced supercells: 1 s on 4 vCPUs (Intel Xeon).", "r²SCAN single point, 154 runs: from 12 s (24 atoms, 12 k-points) to 33 s (40 atoms, 2×2×2 k-mesh) on 4 vCPUs (AMD EPYC), summing to 51 min.", "r²SCAN single point, 28 runs: from 6 s to 15 s (both of those: 40 atoms, 12 k-points) on 16 vCPUs (AMD EPYC), summing to 5.2 min.", "r²SCAN DFPT permittivity and Born charges with their ground state (8 atoms, 120 k-points, further k-points of its own for the field's response): 18 s on 16 vCPUs (AMD EPYC).", "phono3py and FourPhonon, phonon Boltzmann transport with three-phonon scattering and randomly sampled four-phonon processes, after a fit of force constants to given forces (8 atoms, 1,210 three-phonon q-points): 5.6 min on 16 vCPUs (Intel Xeon).", "Together these used 6.3 vCPU-hours."]}}